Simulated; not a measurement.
{"formula": "KEu2Cd2Sb3", "space_group": "Pnma", "property": "magnetic ground state among collinear orders", "method": {"name": "r²SCAN+rVV10", "program": "dft", "known_error": "On compounds whose moments are Eu's in our tests, it told rightly whether a magnet has a net moment or is an antiferromagnet in 40 of 65, gave a net moment to 25 of the 51 antiferromagnets, and gave moments to all 6 that have no magnetic order. Its competing phases and elements may have used any of our builds. Put on one zero, their energies agreed within 0.13 meV per atom in nine of ten, but about one magnetic run in fifty ended in another state."}, "notes": ["The moments are spins alone, and a site's is that within a sphere whose radius is about 0.4 of its atom's shortest bond.", "A label such as Eu1 counts that element's sites, in the structure's order.", "The values with spin–orbit coupling rest on a further run, with no atom moved and the spins started along c. All the others leave it out.", "The polarisation is averaged over about 0.1 eV.", "r²SCAN can make the volume of a compound of divalent Eu 5% too small."], "caution": "Some of these results are doubtful; see the notes after them.", "structure": {"cell": {"a": 12.456, "b": 4.818, "c": 16.058}, "sites": [["K", "4c", 0.0905, 0.25, 0.0402], ["Eu", "4c", 0.1391, 0.25, 0.7761], ["Eu", "4c", 0.4005, 0.25, 0.9213], ["Cd", "4c", 0.1254, 0.25, 0.2767], ["Cd", "4c", 0.1984, 0.25, 0.5719], ["Sb", "4c", 0.2894, 0.25, 0.408], ["Sb", "4c", 0.3822, 0.25, 0.6867], ["Sb", "4c", 0.4192, 0.25, 0.1255]], "relaxed_in": "r²SCAN+rVV10", "starting_structure": "a calculated one from the Materials Project"}, "values": {"magnetic_order": "ferromagnetic", "kind_of_order_is_decided_in_this_method": false, "net_moment_μB_per_formula_unit": 13.98, "magnetisation_T": 0.68, "site_moments_μB": {"Eu1": 6.88, "Eu2": 6.89, "Sb1": -0.04, "Sb3": -0.04}, "spin_polarisation_at_fermi_level_percent": 81, "with_spin_orbit": {"sizes_of_spin_moments_μB": {"Eu": 6.85}, "net_spin_moment_μB_per_formula_unit": 13.93}, "without_it_on_the_same_k_points": {"sizes_of_spin_moments_μB": {"Eu": 6.89}, "net_spin_moment_μB_per_formula_unit": 13.98}, "list_of_orders": [{"order": "parallel spins", "energy_meV_per_magnetic_atom": 0}, {"order": "spins opposed in 1/4 of the Eu1–Eu2 pairs at 4.00 Å, none of the Eu2–Eu2 pairs at 4.28 Å and 1/4 of the Eu1–Eu2 pairs at 6.21 Å", "energy_meV_per_magnetic_atom": 2.1}, {"order": "spins opposed in none of the Eu1–Eu2 pairs at 4.00 Å, all of the Eu2–Eu2 pairs at 4.28 Å and all of the Eu1–Eu2 pairs at 6.21 Å", "energy_meV_per_magnetic_atom": 2.8}, {"order": "spins opposed in all of the Eu1–Eu2 pairs at 4.00 Å, none of the Eu2–Eu2 pairs at 4.28 Å and none of the Eu1–Eu2 pairs at 6.21 Å", "energy_meV_per_magnetic_atom": 4.7}]}, "ground_state": {"method": "r²SCAN+rVV10", "program": "dft", "energy_above_hull_meV_per_atom": 0}, "notes_on_the_results": {"notes": ["By their coarse meshes of k-points, the list's energies can be several meV off.", "The magnetic order is undecided, since the lowest states are too close to rank with confidence. One of them has a net moment of 10.5 μB per formula unit, and the values are for another.", "This is the lowest state found from 40 collinear starts. The list's distances and energies, per Eu, are from rougher runs with fewer k-points, on the structure relaxed from parallel spins. With the full k-points, and relaxed only where that promised a gain, the best other state lies 1.9 meV per Eu higher. The list leaves out further states, from +3.2 up.", "It isn't a half-metal: the minority spin has a gap of 0.43 eV, but the Fermi level lies 0.18 eV above it. r²SCAN puts europium's filled 4f states too high, which often closes a gap, and then makes its magnetic order and spin polarisation unreliable. In that functional the crystal's electrons nearly fill whole bands, so the real one may well be a semiconductor.", "Spin–orbit coupling takes the ground state's density of states at the Fermi level from 0.11 to 0.38 per eV per atom.", "r²SCAN+rVV10 can choose the wrong magnetic order in a metal."]}}